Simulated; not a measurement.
{"formula": "MnFe2Ir", "space_group": "P4/mmm", "property": "magnetic ground state among collinear orders", "method": {"name": "r²SCAN", "program": "dft", "known_error": "On metals of V to Ni other than oxides and halides in our tests, it told rightly whether a magnet has a net moment or is an antiferromagnet in 82 of 96, made strong magnets' net moments 14% too large on average, and gave moments to 13 of 22 that have no magnetic order. Its competing phases and elements may have used any of our builds. Put on one zero, their energies agreed within 0.13 meV per atom in nine of ten, but about one magnetic run in fifty ended in another state."}, "notes": ["The moments are spins alone, and a site's is that within a sphere whose radius is about 0.4 of its atom's shortest bond.", "The values with spin–orbit coupling rest on a further run, with no atom moved and the spins started along c. All the others leave it out.", "Moments that are too large can reverse the polarisation's sign, as they do in iron.", "r²SCAN puts the magnetic metals Cr, Fe and Co too low in energy beside many of their compounds, so one that has been made can seem unstable, most of all where that element is among its competing phases.", "In our tests r²SCAN made most magnetic metals' net moments too large, a few by over half. A weak moment can be several times too large, and even a large one may not be real."], "caution": "Some of these results are doubtful; see the notes after them.", "structure": {"cell": {"a": 3.653, "c": 3.851}, "sites": [["Mn", "1a", 0, 0, 0], ["Fe", "2e", 0, 0.5, 0.5], ["Ir", "1c", 0.5, 0.5, 0]], "relaxed_in": "r²SCAN", "starting_structure": "a calculated one from the Alexandria database"}, "values": {"magnetic_order": "ferrimagnetic", "kind_of_order_is_decided_in_this_method": true, "net_moment_μB_per_formula_unit": 1.85, "magnetisation_T": 0.42, "site_moments_μB": {"Mn": -3.66, "Fe": 2.79, "Ir": 0.23}, "spin_polarisation_at_fermi_level_percent": -66, "with_spin_orbit": {"sizes_of_spin_moments_μB": {"Mn": 3.65, "Fe": 2.78, "Ir": 0.23}, "net_spin_moment_μB_per_formula_unit": 1.85}, "without_it_on_the_same_k_points": {"sizes_of_spin_moments_μB": {"Mn": 3.66, "Fe": 2.79, "Ir": 0.23}, "net_spin_moment_μB_per_formula_unit": 1.85}, "list_of_orders": [{"order": "the ground state's order (spins opposed in none of the Fe–Fe pairs at 2.60 Å and all of the Fe–Mn pairs at 2.71 Å)", "energy_meV_per_magnetic_atom": -176}, {"order": "spins opposed in none of the Fe–Fe pairs at 2.60 Å and half of the Fe–Mn pairs at 2.71 Å", "energy_meV_per_magnetic_atom": -115}, {"order": "spins opposed in half of the Fe–Fe pairs at 2.60 Å and half of the Fe–Mn pairs at 2.71 Å", "energy_meV_per_magnetic_atom": -4.3}, {"order": "parallel spins", "energy_meV_per_magnetic_atom": 0}, {"order": "spins opposed in all of the Fe–Fe pairs at 2.60 Å and half of the Fe–Mn pairs at 2.71 Å", "energy_meV_per_magnetic_atom": 40}]}, "ground_state": {"method": "r²SCAN", "program": "dft", "energy_above_hull_meV_per_atom": 51}, "notes_on_the_results": {"notes": ["By their coarse meshes of k-points, the list's energies can be several meV off.", "The polarisation is averaged over about 0.1 eV, and is negative since it favours the minority spin.", "Spins are parallel out to 2.58 Å, and opposed in all of the Fe–Mn pairs at 2.65 Å and in none of the Fe–Fe pairs at 3.65 Å.", "This is the lowest state found from ten collinear starts. The list's distances and energies, per Mn or Fe atom, are from rougher runs with fewer k-points, on the structure relaxed from parallel spins. With the two compared states relaxed and with the full k-points, this state lies 198 meV per Mn or Fe atom below parallel spins. The list leaves out further states, from −2.5 up."]}}